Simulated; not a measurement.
{"formula": "Ni4CuZn", "space_group": "Cmmm", "property": "relaxed structure and formation energy", "method": {"name": "r²SCAN", "program": "dft", "known_error": "On magnetic metals in our tests, it missed measured formation enthalpies by 0.08 eV per atom and volumes by 2% on average. Its competing phases and elements may have used any of our builds. Put on one zero, their energies agreed within 0.13 meV per atom in nine of ten, but about one magnetic run in fifty ended in another state."}, "notes": ["A learned potential took the relaxation's first steps, and DFT finished it. No distortion of lower symmetry was looked for, except any that an order of spins or orbitals brings, so the crystal may be unstable against one.", "The hull is built from a list of measured and predicted phases of these elements, in the same method. Most of those were relaxed by a learned potential and then loosely by DFT, which in a few left the potential's cell as it was.", "In our tests the cohesive energies of 22 transition metals missed by 0.4 eV per atom on average, and a compound carries its elements' errors in proportion.", "The states at the Fermi level are averaged over about 0.1 eV.", "A label such as Ni1 counts that element's sites, in the structure's order.", "The formation energy is relative to ferromagnetic fcc Ni, fcc Cu and hcp Zn.", "Our list of phases has no other structure of this formula, so none was compared.", "r²SCAN can give a metal moments that are too large, or that the real one lacks, and can choose the wrong order."], "caution": "Some of these results are doubtful; see the notes after them.", "values": {"formation_energy_eV_per_atom": -0.05, "energy_above_hull_meV_per_atom": 35, "cohesive_energy_eV_per_atom": 4.05, "band_gap_eV": 0.0, "states_at_fermi_level_per_eV_per_atom": 1.24, "unenhanced_sommerfeld_coefficient_mJ_per_K2_per_mol_of_atoms": 2.93, "density_g_per_cm3": 9.14, "volume_Å3_per_atom": 11.01, "magnetic_order": "antiferromagnetic", "kind_of_order_is_decided_in_this_method": false, "net_moment_μB_per_formula_unit": 0.0, "dimensions_of_bonding": 3, "is_polar": false, "nearest_neighbours_Å": {"Ni–Ni": 2.42, "Cu–Zn": 2.51}, "neighbours": {"Ni1": "8 Ni (2 at 2.42, 2 at 2.43 and 4 at 2.51 Å), 2 Cu at 2.53 Å and 2 Zn at 2.53 Å [cuboctahedron]", "Ni2": "8 Ni (4 at 2.43 and 4 at 2.51 Å), 2 Zn at 2.52 Å and 2 Cu at 2.52 Å [cuboctahedron]", "Cu": "4 Zn at 2.51 Å and 8 Ni (4 at 2.52 and 4 at 2.53 Å) [cuboctahedron]", "Zn": "4 Cu at 2.51 Å and 8 Ni (4 at 2.52 and 4 at 2.53 Å) [cuboctahedron]"}, "shortest_distances_of_other_pairs_Å": {"Cu–Cu": 3.55, "Zn–Zn": 3.55}, "lowest_mixture_of_other_formulas": [{"formula": "Ni", "share_of_atoms": 0.5}, {"formula": "NiZn", "space_group": "P4/mmm", "share_of_atoms": 0.333, "formation_energy_eV_per_atom": -0.254, "structure_is_from": "the Materials Project"}, {"formula": "Cu", "share_of_atoms": 0.167}], "energy_above_that_mixture_meV_per_atom": 35}, "structure": {"cell": {"a": 3.546, "b": 10.508, "c": 3.547}, "sites": [["Ni", "4i", 0, 0.3284, 0], ["Ni", "4j", 0, 0.171, 0.5], ["Cu", "2a", 0, 0, 0], ["Zn", "2c", 0.5, 0, 0.5]], "relaxed_in": "r²SCAN", "before_relaxation": {"source": "a calculated one from the Alexandria database", "space_group": "Cmmm", "cell": {"a": 3.589, "b": 10.629, "c": 3.59}, "sites": [["Ni", "4i", 0, 0.3289, 0], ["Ni", "4j", 0, 0.1705, 0.5], ["Cu", "2a", 0, 0, 0], ["Zn", "2c", 0.5, 0, 0.5]]}}, "notes_on_the_results": {"notes": ["The relaxed crystal is itself among the listed phases, one from Alexandria.", "The magnetic order is undecided, since the lowest states are too close to rank with confidence."]}, "run_times": {"relaxation_and_ground_state": ["The learned potential PET-OMat, first guess at the structure, which DFT may not use (6 atoms): 8 s on 4 vCPUs (AMD EPYC).", "r²SCAN single point, 13 runs: from 4 s (6 atoms, 648 k-points, light settings) to 64 s (12 atoms, 324 k-points, spin-polarised, light settings) on 4 vCPUs (AMD EPYC), summing to 5.1 min.", "r²SCAN single point, 5 runs (12 atoms, spin-polarised): from 22 s (324 k-points, light settings) to 29 s (336 k-points, light settings) on 16 vCPUs (AMD EPYC), summing to 2.1 min.", "r²SCAN relaxation, 3 runs (spin-polarised): from 10 s (6 atoms, 576 k-points, 4 steps) to 34 s (12 atoms, 672 k-points, 5 steps) on 16 vCPUs (AMD EPYC), summing to 62 s.", "r²SCAN single point, 7 runs (spin-polarised, light settings): from 80 s (6 atoms, 648 k-points) to 12 min (12 atoms, 324 k-points) on 4 vCPUs (AMD EPYC), summing to 26 min.", "r²SCAN single point, 7 runs (12 atoms, spin-polarised, light settings): from 33 s (324 k-points) to 3.1 min (378 k-points) on 16 vCPUs (AMD EPYC), summing to 13 min.", "r²SCAN single point with band energies (12 atoms, 672 k-points, bands at 318 k-points, spin-polarised): 44 s on 16 vCPUs (AMD EPYC).", "Together these used 6.7 vCPU-hours."]}}